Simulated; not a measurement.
{"formula": "WCo3", "space_group": "P-6m2", "property": "altermagnetism and spin splitting", "method": {"name": "r²SCAN", "program": "dft", "known_error": "Its classing of a given order agreed with a second analysis for all 137 antiferromagnets in our tests, so it is as sure as the calculated order and structure."}, "notes": ["The values leave out spin–orbit coupling.", "The remaining notes are on the crystal's structure and ground state.", "r²SCAN can give a metal moments that are too large, or that the real one lacks, and can choose the wrong order."], "values": {"is_altermagnet": false, "largest_spin_moment_within_a_sphere_μB": 1.98}, "structure": {"cell": {"a": 2.624, "c": 8.227}, "sites": [["W", "1a", 0, 0, 0], ["Co", "1b", 0, 0, 0.5], ["Co", "2h", "1/3", "2/3", 0.2674]], "relaxed_in": "r²SCAN", "starting_structure": "an ordered model of a disordered alloy, made by putting other elements into a structure from the Materials Project or the Crystallography Open Database and relaxing it with the learned potential PET-OMat"}, "ground_state": {"method": "r²SCAN", "program": "dft", "energy_above_hull_meV_per_atom": 305, "magnetic_order": "antiferromagnetic"}, "notes_on_the_results": {"notes": ["In the calculated order, spins are parallel out to 3.83 Å, and opposed in all of the Co2–Co2 pairs at 4.40 Å and in none of the Co1–Co2 pairs at 4.44 Å. An element's sites are numbered as they come in the structure. The real crystal's pattern can be another.", "It isn't an altermagnet, since a translation takes one spin's atoms to the other's, which makes the two spins' bands the same at every k-point. None of the orders that were searched is one.", "The remaining notes are on the crystal's structure and ground state.", "Another structure of this formula, a measured one (COD 1524836) in space group P6_3/mmc, lies 217 meV per atom below the crystal."]}}